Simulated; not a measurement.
{"formula": "Cr3MnAs4", "space_group": "P2/m", "property": "relaxed structure and formation energy", "method": {"name": "r²SCAN", "program": "dft", "known_error": "On magnetic metals in our tests, it missed measured formation enthalpies by 0.08 eV per atom and volumes by 2% on average. Its competing phases and elements may have used any of our builds. Put on one zero, their energies agreed within 0.13 meV per atom in nine of ten, but about one magnetic run in fifty ended in another state."}, "notes": ["A learned potential took the relaxation's first steps, and DFT finished it. No distortion of lower symmetry was looked for, except any that an order of spins or orbitals brings, so the crystal may be unstable against one.", "The hull is built from a list of measured and predicted phases of these elements, in the same method. Most of those were relaxed by a learned potential and then loosely by DFT, which in a few left the potential's cell as it was.", "In our tests the cohesive energies of 22 transition metals missed by 0.4 eV per atom on average, and a compound carries its elements' errors in proportion.", "The states at the Fermi level are averaged over about 0.1 eV.", "A label such as Cr1 counts that element's sites, in the structure's order.", "Our list of phases has no other structure of this formula, so none was compared.", "r²SCAN puts the magnetic metals Cr, Fe and Co too low in energy beside many of their compounds, so one that has been made can seem unstable, most of all where that element is among its competing phases. In our tests, the formation energies of CoSb, Co₂P, Zr₂Co, HfCo₂, FeGe, FeSi and Cr₃Si lay about 0.1 to 0.2 eV per atom above measured ones, but those of Pt's alloys with Cr or Fe (CrPt₃, FePt, FePt₃ and Fe₃Pt) lay about as far below.", "r²SCAN can give a metal moments that are too large, or that the real one lacks, and can choose the wrong order.", "r²SCAN's large moments on Cr made several metals' volumes over 5% too large in our tests."], "structure": {"cell": {"a": 5.948, "b": 3.652, "c": 6.329, "beta": 90.09}, "sites": [["Cr", "1a", 0, 0, 0], ["Cr", "1d", 0.5, 0, 0], ["Cr", "1f", 0, 0.5, 0.5], ["Mn", "1h", 0.5, 0.5, 0.5], ["As", "2m", 0.249, 0, 0.3322], ["As", "2n", 0.2483, 0.5, 0.8346]], "relaxed_in": "r²SCAN", "before_relaxation": {"source": "a calculated one from the Open Quantum Materials Database", "space_group": "Pm", "cell": {"a": 5.614, "b": 3.539, "c": 6.233, "beta": 90.03}, "sites": [["Cr", "1a", 0, 0, 0], ["Cr", "1a", 0.4978, 0, 0.9186], ["Cr", "1b", 0.0038, 0.5, 0.4259], ["Mn", "1b", 0.5041, 0.5, 0.5048], ["As", "1a", 0.2964, 0, 0.2921], ["As", "1a", 0.7885, 0, 0.6304], ["As", "1b", 0.2134, 0.5, 0.7932], ["As", "1b", 0.7087, 0.5, 0.1314]]}}, "values": {"formation_energy_eV_per_atom": -0.418, "energy_above_hull_meV_per_atom": 2, "cohesive_energy_eV_per_atom": 3.56, "band_gap_eV": 0.0, "states_at_fermi_level_per_eV_per_atom": 0.25, "unenhanced_sommerfeld_coefficient_mJ_per_K2_per_mol_of_atoms": 0.58, "density_g_per_cm3": 6.17, "volume_Å3_per_atom": 17.19, "magnetic_order": "ferromagnetic", "kind_of_order_is_decided_in_this_method": true, "net_moment_μB_per_formula_unit": 13.02, "dimensions_of_bonding": 3, "is_polar": false, "nearest_neighbours_Å": {"Cr–As": 2.57, "Mn–As": 2.59}, "neighbours": {"Cr1": "6 As at 2.57 Å and 2 Cr at 2.97 Å [CrAs₆ octahedron]", "Cr2": "6 As at 2.58 Å and 2 Cr at 2.97 Å [CrAs₆ octahedron]", "Cr3": "6 As at 2.58 Å and 2 Mn at 2.97 Å [CrAs₆ octahedron]", "Mn": "6 As (4 at 2.59 and 2 at 2.60 Å) and 2 Cr at 2.97 Å [MnAs₆ octahedron]", "As1": "4 Cr (1 at 2.57 and 3 at 2.58 Å) and 2 Mn at 2.59 Å", "As2": "5 Cr (2 at 2.57 and 3 at 2.58 Å) and 1 Mn at 2.60 Å"}, "shortest_distances_of_other_pairs_Å": {"Mn–Mn": 3.65}, "lowest_mixture_of_other_formulas": [{"formula": "CrAs", "space_group": "P6_3/mmc", "share_of_atoms": 0.5, "formation_energy_eV_per_atom": -0.404, "structure_is_from": "the Materials Project"}, {"formula": "CrMnAs2", "space_group": "Pnnm", "share_of_atoms": 0.5, "formation_energy_eV_per_atom": -0.437, "structure_is_from": "OQMD"}], "energy_above_that_mixture_meV_per_atom": 2}, "notes_on_the_results": {"notes": ["The crystal's relaxation began in space group Pm with 8 atoms in the primitive cell, and ended within 0.03 Å of the higher symmetry of space group P2/m.", "Through its 6 As, Cr1 shares faces with 2 Cr, edges with 6 Cr, and corners with 4 Cr (Cr–As–Cr 132°) and 8 Mn. Through its 6 As, Cr2 shares faces with 2 Cr, edges with 2 Cr and 4 Mn, and corners with 12 Cr (Cr–As–Cr 132°). Through its 6 As, Cr3 shares faces with 2 Mn, edges with 6 Cr, and corners with 8 Cr (Cr–As–Cr 132°) and 4 Mn. Through its 6 As, Mn shares faces with 2 Cr, edges with 4 Cr and 2 Mn, and corners with 12 Cr.", "The formation energy is relative to antiferromagnetic bcc Cr, antiferromagnetic δ-Mn (lower in r²SCAN than its usual form) and black As (not its usual form).", "The relaxed crystal is itself among the listed phases, one from OQMD.", "Its electrons could fill whole bands, but these overlap the next by at least 1.87 eV."]}, "run_times": {"relaxation_and_ground_state": ["The learned potential PET-OMat, first guess at the structure, which DFT may not use (8 atoms): 7 s on 4 vCPUs (AMD EPYC).", "r²SCAN single point (8 atoms, 80 k-points, spin-polarised): 22 s on 4 vCPUs (AMD EPYC).", "r²SCAN relaxation, 2 runs (8 atoms, spin-polarised): 32 s (294 k-points, 5 steps) and 43 s (320 k-points, 7 steps) on 16 vCPUs (AMD EPYC).", "r²SCAN single point, 33 runs (spin-polarised, light settings): from 9 s (8 atoms, 320 k-points) to 28 s (16 atoms, 180 k-points) on 16 vCPUs (AMD EPYC), summing to 9.9 min.", "r²SCAN single point (8 atoms, 72 k-points, spin-polarised): 17 s on 4 vCPUs (AMD EPYC).", "r²SCAN relaxation, 7 runs (8 atoms, spin-polarised): from 22 s (280 k-points, 4 steps) to 62 s (640 k-points, 5 steps) on 16 vCPUs (AMD EPYC), summing to 4.4 min.", "r²SCAN single point with band energies (8 atoms, 660 k-points, bands at 435 k-points, spin-polarised): 47 s on 16 vCPUs (AMD EPYC).", "Together these used 4.4 vCPU-hours."]}}